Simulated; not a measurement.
{"formula": "Cs4NaPu3O12", "space_group": "I4/m", "property": "orbital make-up of the electronic states", "method": {"name": "r²SCAN+U (U = 1 eV on Pu), with Löwdin's projections of the states", "program": "dft", "known_error": "We haven't tested it with a U on an f shell, and without a U another choice of orbitals often changes a share by 10 to 60% of itself, and typically moves a centre by 0.1 eV, or by 0.3 for an early metal's d and 0.7 for a metal's p."}, "notes": ["The DFT code projects the states on free atoms' orbitals, made orthogonal by Löwdin's method, and our own script averages over energy, so counts and shares are approximate.", "A shell's centre is the mean energy of the middle 80% of its filled states, over all its element's atoms, and its marks are the means around their 10% and 90% points. Its count includes its share of the bonds, so a formally empty shell has one too.", "What a shell has below the lowest energy that is counted, as in the 2s bands of N, O and F, is left out, so its count can be short.", "Energies are from the valence-band top, and states are counted down to −12 eV, or −17 for Cs 5p. A shell may have gaps between its marks, so its centre is a mean and needn't be a level. Weight in a distant band can pull a mark far out, and the centre too.", "The U lowers the filled states of the shell that it acts on and raises the empty ones, so these figures depend on its size.", "In reality the 5f states of Pu are much changed by spin–orbit coupling and by correlation, which are left out, so their figures are only a rough guide.", "The shares of the highest filled and the lowest empty state are means over any states that are degenerate with them. Those within 0.3 eV can differ, since a flatter band nearby can outweigh that state.", "The rest of the states lies in shells that aren't named, such as most elements' outer s, or in no orbital, as between the atoms. Most metals' empty p shells aren't projected on, so their neighbours' counts and shares take in part of that weight.", "The empty d shell of Cs isn't projected on, so the other atoms' shares take in part of that weight.", "The d shell of Pu is wide enough to take in part of the neighbours' states, so its weight in the filled states can be too high.", "These states are calculated without spin–orbit coupling, which would split Cs 5p.", "The remaining notes are on the crystal's structure and ground state.", "With spin–orbit coupling a gap in r²SCAN+U is usually too narrow, so it needn't be nearer the real one than the gap without.", "r²SCAN+U can choose the wrong magnetic order, or give one to a crystal that really has none.", "With a U, an order of the f orbitals can distort a crystal far more than it really does."], "caution": "The crystal's structure or ground state is in some doubt; see the notes after the results.", "values": {"filled_shells": {"Cs 5p": {"electrons_per_atom": 5.9, "centre_eV": -6.45, "lower_mark_eV": -6.9, "upper_mark_eV": -4.3}, "Pu 6d": {"electrons_per_atom": 1.6, "centre_eV": -3.58, "lower_mark_eV": -6.7, "upper_mark_eV": -1.7}, "Pu 5f": {"electrons_per_atom": 4.8, "centre_eV": -2.07, "lower_mark_eV": -3.2, "upper_mark_eV": -0.7}, "O 2p": {"electrons_per_atom": 4.6, "centre_eV": -2.32, "lower_mark_eV": -4.1, "upper_mark_eV": -0.5}}, "shares_within_0.3_eV_of_the_valence_band_top_percent": {"O 2p": 63, "Pu 5f": 32, "Pu 6d": 1, "the rest": 4}, "shares_within_0.3_eV_of_the_conduction_band_bottom_percent": {"Pu 5f": 81, "O 2p": 15, "Pu 6d": 1, "the rest": 3}, "shares_of_the_highest_filled_state_percent": {"O 2p": 61, "Pu 5f": 35, "Pu 6d": 2, "the rest": 3}, "shares_of_the_lowest_empty_state_percent": {"Pu 5f": 81, "O 2p": 15, "Pu 6d": 1, "the rest": 3}, "other_spins_edge_below_the_valence_band_top_eV": 0.25, "other_spins_edge_above_the_conduction_band_bottom_eV": 0.42, "top_and_bottom_have_opposite_spins": false}, "structure": {"cell": {"a": 8.856, "c": 8.804}, "sites": [["Cs", "8f", 0.25, 0.25, 0.25], ["Na", "2a", 0, 0, 0], ["Pu", "2b", 0, 0, 0.5], ["Pu", "4c", 0, 0.5, 0], ["O", "4d", 0, 0.5, 0.25], ["O", "4e", 0, 0, 0.2884], ["O", "8h", 0.002, 0.2931, 0], ["O", "8h", 0.2607, 0.4997, 0]], "relaxed_in": "r²SCAN+U (U = 1 eV on Pu)", "starting_structure": "a calculated one from the Alexandria database"}, "ground_state": {"method": "r²SCAN+U", "program": "dft", "energy_above_hull_meV_per_atom": 8, "magnetic_order": "ferromagnetic"}, "notes_on_the_results": {"notes": ["The highest energy at which Cs 5p holds most of the states is −6.05 eV, and the next band begins 1.55 eV above that.", "The remaining notes are on the crystal's structure and ground state.", "The crystal's structure is within 0.1 Å of space group I4/mmm.", "The crystal's relaxation began in space group Im-3m with 20 atoms in the primitive cell, and didn't keep that symmetry.", "The ground state's moments on plutonium are the spins alone, without the orbital moments that spin–orbit coupling brings. The real moments on plutonium, and their order, may be quite different, or they may vanish.", "The electrons with a U may settle in several states, and this is the lowest that a search found in this cell."]}, "run_times": {"this_property": ["r²SCAN+U single point with density of states (20 atoms, 4×4×4 k-mesh, 9×9×9 k-mesh for the density of states, spin-polarised): 1.9 min on 16 vCPUs (Intel Xeon)."]}}